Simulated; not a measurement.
{"formula": "LaMnZr2N4", "space_group": "Cmcm", "property": "relaxed structure and formation energy", "method": {"name": "r²SCAN", "program": "dft", "known_error": "On magnetic metals in our tests, it missed measured formation enthalpies by 0.08 eV per atom and volumes by 2% on average. Its competing phases and elements may have used any of our builds. Put on one zero, their energies agreed within 0.13 meV per atom in nine of ten, but about one magnetic run in fifty ended in another state."}, "notes": ["A learned potential took the relaxation's first steps, and DFT finished it. No distortion of lower symmetry was looked for, except any that an order of spins or orbitals brings, so the crystal may be unstable against one.", "The hull is built from a list of measured and predicted phases of these elements, in the same method. Most of those were relaxed by a learned potential and then loosely by DFT, which in a few left the potential's cell as it was.", "In our tests the cohesive energies of 22 transition metals missed by 0.4 eV per atom on average, and a compound carries its elements' errors in proportion.", "The states at the Fermi level are averaged over about 0.1 eV.", "A label such as N1 counts that element's sites, in the structure's order.", "Our list of phases has no other structure of this formula, so none was compared.", "r²SCAN can give a metal moments that are too large, or that the real one lacks, and can choose the wrong order."], "caution": "Some of these results are doubtful; see the notes after them.", "structure": {"cell": {"a": 3.311, "b": 11.245, "c": 11.273}, "sites": [["La", "4c", 0, 0.1017, 0.25], ["Mn", "4c", 0, 0.8349, 0.25], ["Zr", "8f", 0, 0.3693, 0.0465], ["N", "4a", 0, 0, 0], ["N", "4c", 0, 0.4325, 0.25], ["N", "8f", 0, 0.2675, 0.6116]], "relaxed_in": "r²SCAN", "before_relaxation": {"source": "a calculated one from the Alexandria database", "space_group": "Cmcm", "cell": {"a": 3.301, "b": 11.252, "c": 11.139}, "sites": [["La", "4c", 0, 0.0985, 0.25], ["Mn", "4c", 0, 0.8363, 0.25], ["Zr", "8f", 0, 0.3676, 0.047], ["N", "4a", 0, 0, 0], ["N", "4c", 0, 0.4217, 0.25], ["N", "8f", 0, 0.2655, 0.6171]]}}, "values": {"formation_energy_eV_per_atom": -1.553, "energy_above_hull_meV_per_atom": 24, "cohesive_energy_eV_per_atom": 6.27, "band_gap_eV": 0.0, "states_at_fermi_level_per_eV_per_atom": 0.25, "unenhanced_sommerfeld_coefficient_mJ_per_K2_per_mol_of_atoms": 0.58, "density_g_per_cm3": 6.84, "volume_Å3_per_atom": 13.12, "magnetic_order": "antiferromagnetic", "kind_of_order_is_decided_in_this_method": true, "net_moment_μB_per_formula_unit": 0.0, "dimensions_of_bonding": 3, "is_polar": false, "nearest_neighbours_Å": {"Mn–N": 1.94, "Zr–N": 2.12, "La–N": 2.52}, "neighbours": {"La": "8 N (2 at 2.52, 4 at 2.71 and 2 at 3.04 Å), 3 Mn (1 at 3.00 and 2 at 3.10 Å), 2 La at 3.31 Å and 10 Zr (4 at 3.74, 2 at 3.78 and 4 at 3.85 Å)", "Mn": "4 N (2 at 1.94 and 2 at 1.99 Å), 4 Zr at 2.86 Å and 3 La (1 at 3.00 and 2 at 3.10 Å) [MnN₄ tetrahedron]", "Zr": "6 N at 2.12 to 2.40 Å, 2 Mn at 2.86 Å, 5 Zr (1 at 3.12, 2 at 3.31 and 2 at 3.32 Å) and 5 La (2 at 3.74, 1 at 3.78 and 2 at 3.85 Å) [ZrN₆ octahedron, uneven bonds, angles 84 to 99°]", "N1": "4 Zr at 2.27 Å and 2 La at 3.04 Å", "N2": "2 Mn at 1.99 Å (113° apart), 2 Zr at 2.40 Å and 2 La at 2.52 Å", "N3": "1 Mn at 1.94 Å, 3 Zr (1 at 2.12 and 2 at 2.38 Å) and 2 La at 2.71 Å"}, "shortest_distances_of_other_pairs_Å": {"Mn–Mn": 3.31}, "lowest_mixture_of_other_formulas": [{"formula": "LaZr4N6", "space_group": "Cmcm", "share_of_atoms": 0.688, "formation_energy_eV_per_atom": -1.876, "structure_is_from": "Alexandria"}, {"formula": "La2MnN3", "space_group": "Immm", "share_of_atoms": 0.125, "formation_energy_eV_per_atom": -1.276, "structure_is_by_analogy": true}, {"formula": "Mn4N", "space_group": "Pm-3m", "share_of_atoms": 0.104, "formation_energy_eV_per_atom": -0.31, "structure_is_from": "the Materials Project"}, {"formula": "LaMnN2", "space_group": "Pmmn", "share_of_atoms": 0.083, "formation_energy_eV_per_atom": -1.147, "structure_is_from": "our own calculations"}], "energy_above_that_mixture_meV_per_atom": 24}, "notes_on_the_results": {"notes": ["Through its 8 N, La shares faces with 2 La, edges with 3 Mn and 10 Zr, and corners with 2 La, 2 Mn and 4 Zr. Through its 4 N, Mn shares edges with 3 La and 4 Zr, and corners with 2 La, 2 Mn (Mn–N–Mn 113°) and 2 Zr. Through its 6 N, Zr shares edges with 5 La, 2 Mn and 5 Zr, and corners with 2 La, 1 Mn and 3 Zr (Zr–N–Zr 146 to 180°).", "The formation energy is relative to double hcp La, antiferromagnetic δ-Mn (lower in r²SCAN than its usual form), ω-Zr (lower in r²SCAN than its usual form) and N₂ molecules.", "In its magnetic order, a distortion shifts atoms by up to 0.02 Å, which is averaged out in the structure that is given.", "Its electrons could fill whole bands, but these overlap the next by at least 0.71 eV."]}, "run_times": {"relaxation_and_ground_state": ["The learned potential PET-OMat, first guess at the structure, which DFT may not use (16 atoms): 11 s on 4 vCPUs (AMD EPYC).", "r²SCAN single point (16 atoms, 48 k-points, spin-polarised): 18 s on 4 vCPUs (AMD EPYC).", "r²SCAN single point, 19 runs (spin-polarised): from 12 s (16 atoms, 240 k-points, light settings) to 1.8 min (64 atoms, 72 k-points, light settings) on 16 vCPUs (AMD EPYC), summing to 12 min.", "r²SCAN relaxation, 3 runs (spin-polarised): from 32 s (16 atoms, 192 k-points, 9 steps) to 65 s (32 atoms, 96 k-points, 6 steps) on 16 vCPUs (AMD EPYC), summing to 2.7 min.", "r²SCAN single point with band energies (32 atoms, 320 k-points, bands at 324 k-points, spin-polarised): 4.3 min on 16 vCPUs (AMD EPYC).", "Together these used 5.2 vCPU-hours."]}}